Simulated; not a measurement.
{"formula": "Zr6CoNi", "space_group": "Amm2", "property": "orbital make-up of the electronic states", "method": {"name": "r²SCAN, with Löwdin's projections of the states", "program": "our DFT code", "known_error": "In our tests on 61 crystals, our DFT code and VASP agreed within 0.05 eV on a centre and 1 point on a share nine times in ten, but another choice of orbitals often changes a share by 10 to 60% of itself, and typically moves a centre by 0.1 eV, or by 0.3 for an early metal's d and 0.7 for a metal's p."}, "notes": ["Our DFT code projects the states on free atoms' orbitals, made orthogonal by Löwdin's method, and our own script averages over energy, so counts and shares are approximate.", "A shell's centre is the mean energy of the middle 80% of its filled states, over all its element's atoms, and its marks are the means around their 10% and 90% points. Its count includes its share of the bonds, so a formally empty shell has one too.", "Energies are from the Fermi level, and states are counted down to −12 eV, or −17 for Zr 4d. A shell may have gaps between its marks, so its centre is a mean and needn't be a level. Weight in a distant band can pull a mark far out, and the centre too.", "Densities of states are of both spins, and are converged to about 5%, except beside narrow peaks and in dips. Those at the Fermi level are averaged over about 0.1 eV, so beside a steep edge they take in its tail.", "The rest of the states lies in shells that aren't named, such as most elements' outer s, or in no orbital, as between the atoms. Most metals' empty p shells aren't projected on, so their neighbours' counts and shares take in part of that weight.", "The remaining notes are on the crystal's structure and ground state.", "r²SCAN puts the magnetic metals Cr, Fe and Co too low in energy beside many of their compounds, so one that has been made can seem unstable, most of all where that element is among its competing phases."], "structure": {"cell": {"a": 9.123, "b": 3.227, "c": 10.765}, "sites": [["Zr", "2a", 0, 0, 0], ["Zr", "2b", 0.5, 0, 0.1657], ["Zr", "4c", 0.1939, 0, 0.7207], ["Zr", "4c", 0.3024, 0, 0.4531], ["Co", "2a", 0, 0, 0.3097], ["Ni", "2b", 0.5, 0, 0.8618]], "relaxed_in": "r²SCAN", "starting_structure": "a calculated one from the Open Quantum Materials Database"}, "values": {"filled_shells": {"Zr 4d": {"electrons_per_atom": 3.1, "centre_eV": -1.6, "lower_mark_eV": -3.3, "upper_mark_eV": -0.3}, "Co 3d": {"electrons_per_atom": 7.9, "centre_eV": -1.95, "lower_mark_eV": -2.8, "upper_mark_eV": -0.8}, "Ni 3d": {"electrons_per_atom": 8.8, "centre_eV": -2.55, "lower_mark_eV": -3.2, "upper_mark_eV": -1.4}}, "states_at_the_fermi_level_per_eV_per_atom": 0.95, "mean_states_per_eV_per_atom_in_ranges_from_the_fermi_level": {"−1.5 to 0 eV": 1.15, "−0.3 to 0 eV": 1.13, "0 to 0.3 eV": 1.04, "0 to 1.5 eV": 0.97}, "shares_at_the_fermi_level_percent": {"Zr 4d": 73, "Co 3d": 6, "Ni 3d": 5, "the rest": 16}, "states_at_the_fermi_level_per_eV_per_atom_of_its_element": {"Zr 4d": 0.93, "Co 3d": 0.49, "Ni 3d": 0.34}}, "ground_state": {"method": "r²SCAN", "program": "our DFT code", "energy_above_hull_meV_per_atom": 14, "magnetic_order": "none"}, "notes_on_the_results": {"notes": ["Within 1.5 eV of the Fermi level the density of states, per eV and atom and averaged over about 0.1 eV, is highest (1.36) at the upper end of that range. Within 1.5 eV of the Fermi level it is lowest (0.69) at +0.85 eV."]}, "run_times": {"this_property": ["Our DFT code, r²SCAN single point with density of states (8 atoms, 576 k-points, 3,528-point k-mesh for the density of states): 69 s on 16 vCPUs (AMD EPYC)."]}}